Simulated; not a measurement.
{"formula": "Ba2ZnO3", "space_group": "C2/c", "property": "point defect", "of": {"defect": "interstitial Ba"}, "method": {"name": "r²SCAN supercell at one k-point, searched from several starting structures in PBEsol, relaxed in VASP, given its energies by single points in our DFT code, corrected for its size, and set against HSE06's band edges", "program": "VASP 6.6.1 for the supercells' structures, with our DFT code for their energies, our DFT code for the band edges and the permittivity, and pydefect 0.10.1 for the correction", "known_error": "This sort of defect wasn't checked systematically, but donors' levels deeper than 0.1 eV were 0.4 eV from measured ones on average, and anion vacancies' 0.6 eV; formation energies were 0.5 eV off for Schottky and Frenkel pairs, nearly all in halides, and a like calculation of neutral oxygen vacancies was 0.8 eV off. All those tests but the oxygen vacancies' had VASP's energies for the supercells, and not our DFT code's. The cells weren't relaxed again in our DFT code, which would usually change the energies only slightly."}, "notes": ["Charges from +2 to 0 were calculated, in a supercell of 72 atoms whose images lie 10.5 Å apart. There, at one mean-value k-point, away from Γ, VASP relaxed seven defect structures with PBEsol, and then, with r²SCAN, the best at each charge that the defect held. A relaxation stops, often at its first step in the second functional, once it is predicted to gain under 4 meV more in the first or 8 meV in the second, and that gain is counted. One that runs out of steps may have up to 50 meV left. The size correction (after Kumagai and Oba) uses a static permittivity of 17 to 22 by axis.", "Only its likeliest places were calculated, so a lower one may have been missed. Only the nearest neighbours are listed, so longer bonds may be left out. HSE06 often makes so wide a gap too narrow, by a few tenths of an eV or, in the widest, by over 2 eV, so levels may lie further from one edge or both than is given, and one just inside the true gap may be missed. The edges' error also passes into the formation energies of charged states, and of those with a shallow or localised carrier.", "The remaining notes are on the crystal's structure and ground state.", "The gap in r²SCAN is typically 20 to 30% too narrow, by our tests."], "caution": "Some of these results are doubtful; see the notes after them.", "structure": {"cell": {"a": 5.849, "b": 11.374, "c": 12.585, "beta": 93.29}, "sites": [["Ba", "8f", 0.2336, 0.2051, 0.3474], ["Ba", "8f", 0.2409, 0.1037, 0.925], ["Zn", "8f", 0.2294, 0.4983, 0.8362], ["O", "4e", 0, 0.003, 0.25], ["O", "4e", 0, 0.4063, 0.25], ["O", "8f", 0.1818, 0.3297, 0.8669], ["O", "8f", 0.2271, 0.0985, 0.5352]], "relaxed_in": "r²SCAN", "starting_structure": "a measured one from the Crystallography Open Database"}, "values": {"host_band_gap_eV": 4.41, "stable_charges": [2, 0], "further_charges_may_be_stable": true, "transition_levels": [{"charges": "+2/0", "above_valence_band_eV": 3.62, "below_conduction_band_eV": 0.79}], "formation_energy_with_fermi_level_at_valence_band_top_eV": {"+2": -1.21, "0": 6.03}, "formation_energy_with_fermi_level_in_mid_gap_eV": 3.2, "growth_for_these_energies": {"favours_the_defect": "most", "chemical_potentials_from_elements_at_0_K_eV": {"Ba": -1.9}, "in_equilibrium_with": ["solid BaO from the Materials Project", "solid BaZn₁₃ from the Materials Project"]}, "opposite_growth": {"chemical_potentials_from_elements_at_0_K_eV": {"Ba": -4.59}, "in_equilibrium_with": ["O₂ gas at 1000 K and 1 bar", "solid BaZnO₂ from the Materials Project"], "adds_to_formation_energy_eV": 2.68}}, "ground_state": {"method": "r²SCAN", "program": "our DFT code", "energy_above_hull_meV_per_atom": 0, "magnetic_order": "none"}, "notes_on_the_results": {"notes": ["Aligned by the mean electrostatic potential, HSE06's valence-band top lies 0.81 eV below r²SCAN's, and its conduction-band bottom 0.21 eV above r²SCAN's, whose gap is 3.39 eV with the supercell's settings. Unless it is said below, a deep level stays put while those edges move, so its depth changes by that edge's shift.", "The formation energies and levels are from single points in our DFT code with r²SCAN, at the same k-point, on the structures that VASP relaxed: the perfect cell's and the defect's at charges of +2, +1 and 0. The elements' energies are our DFT code's too, as the chemical potentials are. The structures, the spins, the orbitals that decide which states count and the trapped electron's binding are VASP's. So are r²SCAN's own gap and band edges above.", "The level (+2/0) is where those two charges cross, but the charge +1 may be stable between them, since the search for a trapped electron found only one that has at most a quarter of its orbital on any one atom, and whose depth this method can't give. Such a carrier can still be a small polaron that one atom shares with its neighbours. By r²SCAN or r²SCAN+rVV10, with the self-interaction taken out, most that we examined had over two thirds of their orbital on seven atoms. The charge of 0 may not be stable at all, since the state at a charge of +1 may lie lower.", "At a charge of +2, it has 6 O at 2.48 to 3.02 Å and 2 Zn at 3.02 Å, and 2 Ba atoms have moved 0.8 Å away from it. At a charge of 0, it has 4 O at 2.52 to 3.07 Å and 1 Ba at 3.06 Å, and 2 Ba atoms have moved 0.8 Å away from it.", "From its element at 0 K, whatever else that would form, it costs 1.90 eV less.", "No run was made at a negative charge, since the search stops where PBEsol shows no level of the defect's own for more electrons, so such a state isn't ruled out.", "These further numbers aren't settled. A state at a charge of +1 isn't counted, since a carrier might trap itself more deeply. If it is counted, then by r²SCAN's own states, at +2, +1 and 0, the metastable (+2/+1) lies 0.56 eV below the conduction-band bottom. At a charge of +1 the search for a trapped electron found one that is bound by 0.97 eV, but only 19% of it lies on its leading atom. The distortion that traps the electron costs 1.34 eV, so that its light would peak at 2.10 eV.", "O₂ is taken as no richer than at 1000 K and 1 bar, and all else is at 0 K. With the Fermi level less than 0.60 eV above the valence-band top its energy is below zero, so it would form until it had pushed the Fermi level back."]}, "run_times": {"this_property": ["Our DFT code, r²SCAN single point, 5 runs: from 13 s (24 atoms, 24 k-points) to 2.1 min (73 atoms, 1 k-point, spin-polarised, charged cell) on 4 vCPUs, summing to 4.8 min.", "Our DFT code, HSE06 single point with band energies (24 atoms, 20 k-points, bands at 1 k-point): 2.6 min on 16 vCPUs (AMD EPYC).", "Our DFT code, r²SCAN single point with band energies (24 atoms, 50 k-points, bands at 4 k-points): 10 s on 16 vCPUs (AMD EPYC).", "Our DFT code, r²SCAN DFPT Γ-point phonons, permittivity and Born charges with their ground state (24 atoms, 24 k-points, further k-points of its own for the field's response): 72 s on 16 vCPUs (AMD EPYC).", "pydefect, finite-size charge corrections, 13 runs: 2 to 4 s each on 4 vCPUs, summing to 34 s.", "Its runs, timed or not, include those on the perfect crystal, and any on an element, but not those behind its hull of competing phases."]}}